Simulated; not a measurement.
{"formula": "CuSeO3", "space_group": "C2/m", "property": "magnetic ground state among collinear orders", "method": {"name": "r²SCAN+rVV10", "program": "dft", "known_error": "On insulators without a U in our tests, it told rightly whether a magnet has a net moment or is an antiferromagnet in 124 of 135, missed measured ordered moments by 0.4 μB on average, and gave an order to 9 of 22 that really have none. Its competing phases and elements may have used any of our builds. Put on one zero, their energies agreed within 0.13 meV per atom in nine of ten, but about one magnetic run in fifty ended in another state."}, "notes": ["The moments are spins alone, and a site's is that within a sphere whose radius is about 0.4 of its atom's shortest bond.", "A label such as O1 counts that element's sites, in the structure's order.", "r²SCAN binds monovalent Cu in oxides too weakly against divalent Cu and the metal, by about 0.1 eV for each Cu atom in our test against measurement. So it makes Cu₂O unstable against CuO and Cu, though the real one is stable.", "Without a U, the gap in r²SCAN+rVV10 of a compound with moments on an open d shell can be several times too narrow."], "caution": "Some of these results are doubtful; see the notes after them.", "values": {"magnetic_order": "antiferromagnetic", "kind_of_order_is_decided_in_this_method": true, "net_moment_μB_per_formula_unit": 0.0, "site_moments_μB": {"Cu": [0.64, -0.64], "O1": [0.07, -0.07], "O2": [0.06, -0.06]}, "list_of_orders": [{"order": "the ground state's order (spins opposed in all of the Cu–Cu pairs at 2.85 Å, none at 2.96 Å, none at 6.40 Å and all at 6.49 Å)", "energy_meV_per_magnetic_atom": -21}, {"order": "spins opposed in all of the Cu–Cu pairs at 2.85 Å, none at 2.96 Å, all at 6.40 Å and none at 6.49 Å", "energy_meV_per_magnetic_atom": -21}, {"order": "spins opposed in all of the Cu–Cu pairs at 2.85 Å, all at 2.96 Å, all at 6.40 Å and none at 6.49 Å", "energy_meV_per_magnetic_atom": -17.0}, {"order": "spins opposed in half of the Cu–Cu pairs at 2.85 Å, all at 2.96 Å, half at 6.40 Å and all at 6.49 Å", "energy_meV_per_magnetic_atom": -16.7}, {"order": "parallel spins", "energy_meV_per_magnetic_atom": 0}]}, "measured": ["Measured on CuSeO3 (Pnma): saturation moment per atom 0.16 μB (powder, SQUID magnetometry in 1 T).", "Measured on CuSeO3 (Pnma): saturation moment per atom 0.14 μB (powder, magnetometry)."], "structure": {"cell": {"a": 5.229, "b": 8.18, "c": 6.496, "beta": 105.79}, "sites": [["Cu", "4g", 0, 0.1802, 0], ["Se", "4i", 0.3281, 0, 0.6892], ["O", "4i", 0.0882, 0, 0.8312], ["O", "8j", 0.0252, 0.3376, 0.7872]], "relaxed_in": "r²SCAN+rVV10", "starting_structure": "a calculated one from the Alexandria database"}, "ground_state": {"method": "r²SCAN+rVV10", "program": "dft", "energy_above_hull_meV_per_atom": 36}, "notes_on_the_results": {"notes": ["By their coarse meshes of k-points, the list's energies can be several meV off.", "The crystal lies 36 meV per atom above another structure of this formula, one from the Materials Project in space group Pbca.", "Spins are opposed in all of the Cu–Cu pairs at 2.85 Å and in none at 2.95 Å.", "This is the lowest state found from 13 collinear starts. The list's distances and energies, per Cu, are from rougher runs with fewer k-points, on the structure relaxed from parallel spins. With the two compared states relaxed and with the full k-points, this state lies 22 meV per Cu below parallel spins. The list leaves out further states, from −16.6 up."]}}